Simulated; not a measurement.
{"formula": "AgSnGeTe3", "space_group": "P2_1/m", "property": "Mössbauer parameters", "of": {"nucleus": "119Sn"}, "method": {"name": "r²SCAN+rVV10", "program": "dft", "known_error": "In our tests its isomer shifts missed 27 measured ones by 0.12 mm/s on average, and its splittings were typically a quarter off, and too large for tin(II)."}, "notes": ["The parameters are for atoms at rest. Velocities are for the γ ray of 23.87 keV. The splitting has the sign of eQVzz, for the excited level's tabulated quadrupole moment Q of −132 mb (Stone, IAEA, INDC(NDS)-0833, 2021).", "The isomer shift is against CaSnO₃ or SnO₂, from the density at the nucleus by a straight line that is fitted to the measured shifts of 27 sites. How well it ranks similar crystals hasn't been tested.", "Spin–orbit coupling is left out, which can move the gradients at and beside Sn and Te. In our tests it moved some heavy elements' by next to nothing, and Bi's in Bi₂Se₃ by over half."], "structure": {"cell": {"a": 8.572, "b": 4.016, "c": 10.03, "beta": 103.44}, "sites": [["Ag", "2e", 0.0765, 0.25, 0.0915], ["Sn", "2e", 0.209, 0.25, 0.772], ["Ge", "2e", 0.6731, 0.25, 0.6027], ["Te", "2e", 0.0972, 0.25, 0.3718], ["Te", "2e", 0.5562, 0.25, 0.327], ["Te", "2e", 0.7245, 0.25, -0.0049]], "relaxed_in": "r²SCAN+rVV10", "starting_structure": "a calculated one from the Alexandria database"}, "values": {"sites": {"Sn": {"isomer_shift_mm_per_s": 3.23, "quadrupole_splitting_mm_per_s": -0.49, "Vzz_1e21_V_per_m2": 5.73, "asymmetry": 0.42, "Vzz_axis": "at 87° to its shortest bond (to Te)"}}}, "ground_state": {"method": "r²SCAN+rVV10", "program": "dft", "energy_above_hull_meV_per_atom": 93, "magnetic_order": "none"}, "notes_on_the_results": {"notes": ["By Löwdin's projections, Sn's valence shell holds 1.82 s and 2.05 p electrons, of which the p orbital along the axis of Vzz holds 0.67 electrons, and the two across it 0.69 each on average. These counts move charge from anions to cations, so they compare only between sites with like neighbours, and to about 0.03 electron. In our tests an imbalance of under 0.2 electron followed the gradient poorly. In a few test crystals an s electron was worth about +3.6 mm/s of shift, and a p electron −0.4."]}, "run_times": {"this_property": ["r²SCAN+rVV10 single point with electric field gradients, 2 runs (12 atoms): 23 s (252 k-points) and 41 s (576 k-points) on 16 vCPUs (Intel Xeon).", "r²SCAN+rVV10 single point (12 atoms, 252 k-points): 17 s on 16 vCPUs (AMD EPYC).", "Together these used 22 vCPU-minutes."]}}